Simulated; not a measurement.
{"formula": "Y5PTe5", "space_group": "C2/m", "property": "Bader charges", "method": {"name": "r²SCAN+rVV10, with Bader's analysis of the density", "program": "our DFT code", "known_error": "In our tests on over 100 crystals, our DFT code's and VASP's mean charges of an element differed by 0.01 e in the median, and by about 0.3 e at most, in perchlorates, where our DFT code's match a calculation with all the electrons."}, "notes": ["Sites are numbered by element in the order of the structure's list, and are given only where an element's atoms differ by 0.05 e or more.", "A Bader charge is not an oxidation state: in a salt it's usually smaller, and in an alloy it also counts how the atoms share the space.", "Our own script averages the atoms' charges, and gives any maximum of the density on a bond between two like atoms of a non-metal or metalloid to those atoms.", "Electrons between the atoms, as in an electride, count as an atom's unless the density has a maximum there.", "The values leave out spin–orbit coupling."], "structure": {"cell": {"a": 13.502, "b": 6.052, "c": 8.5, "beta": 108.79}, "sites": [["Y", "2a", 0, 0, 0], ["Y", "4i", 0.3449, 0, 0.1562], ["Y", "4i", 0.3465, 0, 0.6872], ["P", "2b", 0, 0.5, 0], ["Te", "2d", 0, 0.5, 0.5], ["Te", "4i", 0.1627, 0, 0.8221], ["Te", "4i", 0.1714, 0, 0.3367]], "relaxed_in": "r²SCAN+rVV10", "starting_structure": "a calculated one from the Alexandria database"}, "values": {"mean_charges_e": {"Y": 1.77, "P": -2.07, "Te": -1.35}, "charges_of_unlike_sites_e": {"Te1": -1.28, "Te2": -1.38, "Te3": -1.36}, "mean_basin_volumes_Å3": {"Y": 16.4, "P": 34.0, "Te": 42.6}}, "ground_state": {"method": "r²SCAN+rVV10", "program": "our DFT code", "energy_above_hull_meV_per_atom": 30, "magnetic_order": "none"}, "run_times": {"this_property": ["Our DFT code, r²SCAN+rVV10 single point with Bader charges (11 atoms, 288 k-points): 18 s on 16 vCPUs (AMD EPYC)."]}}